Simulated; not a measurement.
{"formula": "Y4AsSe3", "space_group": "Cmmm", "property": "optical response and colour of a metal", "method": {"name": "r²SCAN", "program": "dft", "known_error": "In our tests on 21 metals, its reflectance near 633 nm missed the measured one by 4 percentage points in the median, but by 19 to 28 in copper, TiN and AuAl₂, and in an earlier test by 38 in VN."}, "notes": ["The spectrum is that of independent particles, without local fields or spin–orbit coupling. The free electrons' damping isn't calculated, but taken as 0.1 eV. The transitions between bands are smeared by 0.1 eV, and their lifetimes, which would smooth peaks and dips, are left out.", "A reflectance is a flat surface's at normal incidence, and the colour is that of its mirror reflection in daylight. They and ε are means over polarisations. The film is free-standing and has that mean ε, and the sunlight is AM1.5G. The sphere is far smaller than the wavelength, and a value for a range is a mean over photon energy. The dip is the lowest clear local minimum from 390 to 750 nm, and its place is only rough.", "The lowest plasmon is taken as the first energy at which ε₁ rises through zero with an ε₂ under 2, or under 5 if that zero is sharp. The strongest peak of energy loss can lie far higher."], "caution": "The crystal's structure or ground state is in some doubt; see the notes after the results.", "structure": {"cell": {"a": 8.196, "b": 11.566, "c": 4.08}, "sites": [["Y", "4g", 0.262, 0, 0], ["Y", "4j", 0, 0.2569, 0.5], ["As", "2c", 0.5, 0, 0.5], ["Se", "2d", 0, 0, 0.5], ["Se", "4e", 0.25, 0.25, 0]], "relaxed_in": "r²SCAN", "starting_structure": "a calculated one from the Alexandria database"}, "values": {"unscreened_plasma_energy_of_free_electrons_eV": 4.6, "least_unscreened_plasma_energy_over_polarisations_eV": 4.3, "polarisation_of_plasmon_and_onset": "along c", "lowest_plasmon_eV": 2.18, "interband_onset_eV": null, "width_of_clear_window_above_plasmon_eV": 0.0, "reflectance_percent": {"450 nm": 14, "550 nm": 10, "633 nm": 52, "650 nm": 59}, "permittivity_at_633_nm": {"ε1": -1.9, "ε2": 1.7}, "dip_in_reflectance": {"wavelength_nm": 530, "reflectance_percent": 7}, "interband_ε2": {"0.5 eV": 59, "0.75 eV": 16, "1 eV": 5.5, "1.25 eV": 2.8, "1.5 eV": 2.0, "2 eV": 1.4, "3 eV": 2.6, "5 eV": 7.5}, "plasmonic_quality_−ε1/ε2_at_633_nm": 1.2, "colour_CIELAB": {"L*": 51, "a*": 43, "b*": 11, "C*": 45}, "sunlight_absorbed_by_an_opaque_piece_percent": 42, "daylight_through_a_10_nm_film_percent": 84, "width_of_hyperbolic_range_eV": 0.0, "absorption_of_a_small_sphere_in_water_um2_per_um3": {"400 to 700 nm": 29, "700 to 1350 nm": 15}, "mean_interband_ε2_from_800_to_2500_nm": 13}, "ground_state": {"method": "r²SCAN", "program": "dft", "energy_above_hull_meV_per_atom": 0, "magnetic_order": "none"}, "notes_on_the_results": {"notes": ["The free electrons' plasma energy is 4.60 eV (4.3 along a, 4.6 along b and 4.9 along c). The plasmon is given for light polarised along c, where the crystal conducts best. With the transitions between bands, the lowest plasmon lies at 2.18 eV, where that polarisation's ε₁ rises through zero and ε₂, with the free electrons' part, is 1.3. By axis, the lowest plasmons are: 2.17 eV along a, 2.17 eV along b and 2.18 eV along c.", "Up to 8 eV, the mean ε₂ of the transitions between bands has a local peak of 8.3 at 6.0 eV. For light polarised along c, the ε₂ of the transitions between bands is already over 1 at 0.3 eV, the lowest energy that is looked at, so no onset is given. It is over 1 at the plasmon, so no clear window, in which it would stay under 1, opens there.", "At 633 nm, depending on the polarisation, it reflects 48% along a, 54% along b and 55% along c, a contrast of 7 points.", "Between 0.5 and 5 eV, a small sphere of it in water absorbs with its most prominent peak at 1.83 eV, where its cross-section for each volume is 106 μm² per μm³ and ε is −3.4 + 1.6i for the polarisation that absorbs most. The sphere's plasmon needs ε₁ near −3.5 and a small ε₂.", "From 6.65 eV to 7.41 eV, ε₁ is negative for one polarisation and positive for another. But to count as hyperbolic it has to be larger in size than ε₂ in both, and no such range is 0.05 eV wide. Within that stretch it comes nearest at 6.76 eV, where ε is 0.47 + 7.8i along a, −0.16 + 7.0i along b and −0.51 + 7.9i along c.", "The remaining notes are on the crystal's structure and ground state.", "Learned potentials relaxed some other structures of this formula and put them higher, and DFT didn't calculate them, so one may still be lower."]}, "run_times": {"this_property": ["r²SCAN single point with independent-particle optics (8 atoms, 324 k-points, 130 bands, k·p interpolation between the k-points): 1.7 min on 4 vCPUs (AMD EPYC)."]}}